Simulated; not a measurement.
{"formula": "Cs2LiCdSb2", "space_group": "Ibam", "property": "Mössbauer parameters", "of": {"nucleus": "121Sb"}, "method": {"name": "r²SCAN+rVV10", "program": "dft", "known_error": "In our tests its isomer shifts missed 16 measured ones by 0.5 mm/s on average, and its quadrupole couplings missed 83 measured ones of various elements, three of them Sb's, by 10% in the median."}, "notes": ["The parameters are for atoms at rest. Velocities are for the γ ray of 37.13 keV. The coupling is eQVzz, for the ground level's tabulated quadrupole moment Q of −543 mb (Stone, IAEA, INDC(NDS)-0833, 2021).", "The hyperfine field rests on the calculated magnetic order, leaves out its orbital and dipolar parts, and isn't given as a value. At Sb in Pd₂MnSb it was 15% too large (Phys. Rev. C 13, OSTI 7362589).", "The isomer shift is against InSb, from the density at the nucleus by a straight line that is fitted to the measured shifts of 16 sites. In our tests that line put InSb itself at +0.47 mm/s, and not at zero. How well it ranks similar crystals hasn't been tested.", "Spin–orbit coupling is left out, which can move the gradients at and beside Sb. In our tests it moved some heavy elements' by next to nothing, and Bi's in Bi₂Se₃ by over half.", "The gradients are those of the magnetic state, whose order, uneven filling of the orbitals or slight distortion can give a site a gradient or an asymmetry that the structure's symmetry forbids."], "caution": "The crystal's structure or ground state is in some doubt; see the notes after the results.", "values": {"sites": {"Sb": {"isomer_shift_mm_per_s": 0.23, "quadrupole_coupling_mm_per_s": 3.52, "Vzz_1e21_V_per_m2": -8.03, "asymmetry": 0.51, "Vzz_axis": "at 84° to its shortest bond (to Cd)", "contact_hyperfine_field_T": null}}}, "structure": {"cell": {"a": 7.045, "b": 17.127, "c": 7.107}, "sites": [["Cs", "8j", 0.2466, 0.1732, 0], ["Li", "4a", 0, 0, 0.25], ["Cd", "4b", 0.5, 0, 0.25], ["Sb", "8j", 0.2473, 0.4121, 0]], "relaxed_in": "r²SCAN+rVV10", "starting_structure": "a calculated one from the Alexandria database"}, "ground_state": {"method": "r²SCAN+rVV10", "program": "dft", "energy_above_hull_meV_per_atom": 55, "magnetic_order": "ferromagnetic", "kind_of_order_is_decided_in_this_method": false}, "notes_on_the_results": {"notes": ["At Sb the calculation gives a contact hyperfine field of −0.3 T, counted as positive along the crystal's net spin moment.", "By Löwdin's projections, Sb's valence shell holds 1.68 s and 4.11 p electrons, of which the p orbital along the axis of Vzz holds 1.40 electrons, and the two across it 1.35 each on average. These counts move charge from anions to cations, so they compare only between sites with like neighbours, and to about 0.03 electron. In our tests an imbalance of under 0.2 electron followed the gradient poorly. In a few test crystals an s electron was worth about −19 mm/s of shift, and a p electron +1.", "The remaining notes are on the crystal's structure and ground state.", "The magnetic order is undecided, since the lowest states are too close to rank with confidence. DFT often gives a metal weak moments that the real one lacks, so this one's may not be real."]}, "run_times": {"this_property": ["r²SCAN+rVV10 single point with electric field gradients, 2 runs (12 atoms, spin-polarised): 75 s (200 k-points) and 2.0 min (480 k-points) on 16 vCPUs (Intel Xeon).", "r²SCAN+rVV10 single point (12 atoms, 200 k-points, spin-polarised): 75 s on 16 vCPUs (Intel Xeon).", "Together these used 71 vCPU-minutes."]}}